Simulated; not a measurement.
{"formula": "AgPtBr2F4", "space_group": "C2/m", "property": "optical response and colour of a metal", "method": {"name": "r²SCAN", "program": "dft", "known_error": "In our tests on 21 metals, its reflectance near 633 nm missed the measured one by 4 percentage points in the median, but by 19 to 28 in copper, TiN and AuAl₂, and in an earlier test by 38 in VN."}, "notes": ["The spectrum is that of independent particles, without local fields or spin–orbit coupling. The free electrons' damping isn't calculated, but taken as 0.1 eV. The transitions between bands are smeared by 0.1 eV, and their lifetimes, which would smooth peaks and dips, are left out.", "A reflectance is a flat surface's at normal incidence, and the colour is that of its mirror reflection in daylight. They and ε are means over polarisations. The film is free-standing and has that mean ε, and the sunlight is AM1.5G. The sphere is far smaller than the wavelength, and a value for a range is a mean over photon energy. The dip is the lowest clear local minimum from 390 to 750 nm, and its place is only rough.", "The lowest plasmon is taken as the first energy at which ε₁ rises through zero with an ε₂ under 2, or under 5 if that zero is sharp. The strongest peak of energy loss can lie far higher."], "caution": "The crystal's structure or ground state is in some doubt; see the notes after the results.", "structure": {"cell": {"a": 9.854, "b": 6.213, "c": 5.298, "beta": 118.28}, "sites": [["Ag", "2a", 0, 0, 0], ["Pt", "2d", 0, 0.5, 0.5], ["Br", "4i", 0.2588, 0, 0.5248], ["F", "8j", 0.0806, 0.2749, 0.7919]], "relaxed_in": "r²SCAN", "starting_structure": "a calculated one, made by putting other elements into a structure from the Materials Project or the Crystallography Open Database and relaxing it with the learned potential PET-OMat"}, "values": {"unscreened_plasma_energy_of_free_electrons_eV": 2.32, "least_unscreened_plasma_energy_over_polarisations_eV": 0.59, "polarisation_of_plasmon_and_onset": "in the direction in which the crystal conducts best", "lowest_plasmon_eV": 3.69, "interband_onset_eV": null, "width_of_clear_window_above_plasmon_eV": 0.35, "reflectance_percent": {"450 nm": 19, "550 nm": 22, "633 nm": 26, "650 nm": 25}, "permittivity_at_633_nm": {"ε1": 3.6, "ε2": 2.7}, "dip_in_reflectance": {"wavelength_nm": 480, "reflectance_percent": 15}, "interband_ε2": {"0.5 eV": 10, "0.75 eV": 2.8, "1 eV": 0.52, "1.25 eV": 0.25, "1.5 eV": 1.2, "2 eV": 2.7, "3 eV": 4.7, "5 eV": 1.0}, "colour_CIELAB": {"L*": 54, "a*": 7, "b*": 7, "C*": 10}, "sunlight_absorbed_by_an_opaque_piece_percent": 70, "daylight_through_a_10_nm_film_percent": 75, "width_of_hyperbolic_range_eV": 1.14, "absorption_of_a_small_sphere_in_water_um2_per_um3": {"400 to 700 nm": 15, "700 to 1350 nm": 11}, "mean_interband_ε2_from_800_to_2500_nm": 1.9}, "ground_state": {"method": "r²SCAN", "program": "dft", "energy_above_hull_meV_per_atom": 24, "magnetic_order": "none"}, "notes_on_the_results": {"notes": ["The free electrons' plasma energy is 2.32 eV (3.8 along b, 1.2 nearly perpendicular to the bc plane and 0.6 at 4° from c). The plasmon is given for light polarised in the direction in which the crystal conducts best. That polarisation's ε₁ first rises through zero at 2.40 eV, but with an ε₂ of 2.1 that is too damped to count as a plasmon. With such a loss a zero counts only if its width is under a fifth of its energy, and this one's width is 1.52 eV. The lowest zero that is sharp, or has little loss, is the plasmon at 3.69 eV.", "Up to 8 eV, the mean ε₂ of the transitions between bands has 5 peaks, of which the lowest in energy and the most prominent are 2.7 at 2.0 eV, 5.9 at 3.2 eV, 7.6 at 4.2 eV and 4.5 at 7.4 eV. For light polarised in the direction in which the crystal conducts best, the ε₂ of the transitions between bands is already over 1 at 0.3 eV, the lowest energy that is looked at, so no onset is given. But it falls under 1 higher up. Counting only energies below 5 eV, it stays there longest from 4.24 eV, and that stretch ends at 5.78 eV. It stays under 1 from the plasmon up to 4.05 eV, which is a clear window of 0.35 eV.", "At 633 nm, by axis, ε is −1.5 + 3.9i along b, 5.0 + 1.3i at 12° from c and 7.3 + 3.1i at 16° from a. Depending on the polarisation, the reflectance runs from 16 to 38%, a contrast of 23 points by the unrounded values.", "Between 0.5 and 5 eV, a small sphere of it in water absorbs with its most prominent peak at 4.60 eV, where its cross-section for each volume is 84 μm² per μm³ and ε is −3.4 + 2.3i for the polarisation that absorbs most. The sphere's plasmon needs ε₁ near −3.5 and a small ε₂.", "From 0.48 eV to 1.62 eV the crystal is hyperbolic: ε₁ is negative for one polarisation and positive for another, and in both larger in size than ε₂. The loss matters least at 1.16 eV, where ε is −11 + 1.3i along b and 6.1 + 0.16i at 15° from a. Its lower end is set by the positive ε₁, and just beyond it ε is 2.3 + 2.4i along c. Its upper end is set by the negative ε₁, and just beyond it ε is −1.7 + 1.8i along b. The next widest such range is from 4.36 to 4.70 eV.", "The remaining notes are on the crystal's structure and ground state.", "The crystal's relaxation began in space group P-1 with 8 atoms in the primitive cell, and ended within 0.03 Å of the higher symmetry of space group C2/m.", "In our runs, under 1% of the halogen-rich crystals that began from a measured structure were metals without moments. So the real crystal may distort, split its valences or take moments, and have a gap, though HSE06 seldom opened one in such a metal's own structure."]}, "run_times": {"this_property": ["r²SCAN single point with independent-particle optics (8 atoms, 392 k-points, 88 bands, k·p interpolation between the k-points): 54 s on 16 vCPUs (Intel Xeon)."]}}